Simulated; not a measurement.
{"formula": "Pd3AgS", "space_group": "Pma2", "property": "optical response and colour of a metal", "method": {"name": "r²SCAN", "program": "dft", "known_error": "In our tests on 21 metals, its reflectance near 633 nm missed the measured one by 4 percentage points in the median, but by 19 to 28 in copper, TiN and AuAl₂, and in an earlier test by 38 in VN."}, "notes": ["The spectrum is that of independent particles, without local fields or spin–orbit coupling. The free electrons' damping isn't calculated, but taken as 0.1 eV. The transitions between bands are smeared by 0.1 eV, and their lifetimes, which would smooth peaks and dips, are left out.", "A reflectance is a flat surface's at normal incidence, and the colour is that of its mirror reflection in daylight. They and ε are means over polarisations. The film is free-standing and has that mean ε, and the sunlight is AM1.5G. The sphere is far smaller than the wavelength, and a value for a range is a mean over photon energy.", "r²SCAN puts the filled d bands of Ag too high, so any transitions from them begin too low, in a true metal by some tenths of an eV.", "The lowest plasmon is taken as the first energy at which ε₁ rises through zero with an ε₂ under 2, or under 5 if that zero is sharp."], "caution": "The crystal's structure or ground state is in some doubt; see the notes after the results.", "structure": {"cell": {"a": 5.723, "b": 6.801, "c": 4.501}, "sites": [["Pd", "2a", 0, 0, 0], ["Pd", "2b", 0, 0.5, 0.1973], ["Pd", "2c", 0.25, 0.2112, 0.5086], ["Ag", "2c", 0.25, 0.7998, 0.5079], ["S", "2c", 0.25, 0.2706, 1.0027]], "relaxed_in": "r²SCAN", "starting_structure": "a calculated one from the Alexandria database"}, "values": {"unscreened_plasma_energy_of_free_electrons_eV": 3.26, "least_unscreened_plasma_energy_over_polarisations_eV": 2.86, "polarisation_of_plasmon_and_onset": "along a", "lowest_plasmon_eV": null, "interband_onset_eV": null, "reflectance_percent": {"450 nm": 41, "550 nm": 43, "633 nm": 45, "650 nm": 46}, "permittivity_at_633_nm": {"ε1": 0.43, "ε2": 13}, "interband_ε2": {"0.5 eV": 22, "0.75 eV": 19, "1 eV": 31, "1.25 eV": 25, "1.5 eV": 18, "2 eV": 12, "3 eV": 9.3, "5 eV": 6.3}, "colour_CIELAB": {"L*": 71, "a*": 2, "b*": 2, "C*": 3}, "sunlight_absorbed_by_an_opaque_piece_percent": 50, "daylight_through_a_10_nm_film_percent": 37, "width_of_hyperbolic_range_eV": 0.0, "absorption_of_a_small_sphere_in_water_um2_per_um3": {"400 to 700 nm": 21, "700 to 1350 nm": 7.4}, "mean_interband_ε2_from_800_to_2500_nm": 23}, "ground_state": {"method": "r²SCAN", "program": "dft", "energy_above_hull_meV_per_atom": 65, "magnetic_order": "none"}, "notes_on_the_results": {"notes": ["The free electrons' plasma energy is 3.26 eV (3.6 along a, 2.9 along b and 3.3 along c). The plasmon is given for light polarised along a, where the crystal conducts best. That polarisation's ε₁ first rises through zero at 1.92 eV, but with an ε₂ of 9.4 that is too damped to count as a plasmon. That polarisation has no plasmon up to 24 eV.", "Up to 8 eV, the mean ε₂ of the transitions between bands has a local peak of 31 at 1.1 eV. For light polarised along a, the ε₂ of the transitions between bands is already over 1 at 0.3 eV, the lowest energy that is looked at, so no onset is given.", "At 633 nm, by axis, ε is 0.28 + 9.2i along a, 2.0 + 13i along b and −0.94 + 17i along c. Depending on the polarisation, it reflects 40% along a, 43% along b and 52% along c, a contrast of 12 points.", "The absorption of a small sphere of it in water has no strong, clear peak between 0.5 and 5 eV, but rises to 58 μm² per μm³ by 5 eV. The sphere's plasmon needs ε₁ near −3.5 and a small ε₂.", "From 5.29 eV to 6.85 eV, ε₁ is negative for one polarisation and positive for another, and that is the widest of several such stretches. But to count as hyperbolic it has to be larger in size than ε₂ in both, and no such range is 0.05 eV wide. Within that stretch it comes nearest at 5.68 eV, where ε is −0.24 + 5.0i along a, −0.66 + 5.6i along b and 0.70 + 5.9i along c.", "The remaining notes are on the crystal's structure and ground state.", "The crystal lies 65 meV per atom above another structure of this formula, one built by analogy with a form of Pd₃AgSe, in space group Pa-3."]}, "run_times": {"this_property": ["r²SCAN single point with independent-particle optics (10 atoms, 350 k-points, 175-point k-mesh for the optics, 162 bands, k·p interpolation between the k-points): 4.2 min on 4 vCPUs (Intel Xeon)."]}}